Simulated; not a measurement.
{"formula": "Mn3Fe3(PO4)4", "space_group": "P2_1", "property": "relaxed structure and formation energy", "method": {"name": "r²SCAN+U (U = 1.7 eV on Mn and 2.5 eV on Fe)", "program": "dft", "known_error": "On oxides and halides with a U in our tests, it missed measured formation enthalpies by 0.03 eV per atom and volumes by 1% on average. Its competing phases and elements may have used any of our builds. Put on one zero, their energies agreed within 0.13 meV per atom in nine of ten, but about one magnetic run in fifty ended in another state."}, "notes": ["A learned potential took the relaxation's first steps, and DFT finished it. No distortion of lower symmetry was looked for, except any that an order of spins or orbitals brings, so the crystal may be unstable against one.", "The hull is built from a list of measured and predicted phases of these elements, in the same method. Most of those were relaxed by a learned potential and then loosely by DFT, which in a few left the potential's cell as it was.", "The energies of the metals with a U, and of O₂, F₂ and Cl₂, each have a shift that is fitted to measured formation enthalpies.", "A label such as Mn1 counts that element's sites, in the structure's order.", "The formation energy is relative to Mn's fitted energy, Fe's fitted energy, black P (measured enthalpies usually start from red P or else from white P, which lies higher) and O₂'s fitted energy.", "Our list of phases has no other structure of this formula, so none was compared.", "The relaxed crystal is itself among the listed phases, one from the Materials Project.", "In our tests on oxides, the gap in r²SCAN with a U missed measured ones by 0.5 eV on average, and was about as often too wide as too narrow.", "r²SCAN+U can choose the wrong magnetic order, or give one to a crystal that really has none."], "caution": "Some of these results are doubtful; see the notes after them.", "values": {"formation_energy_eV_per_atom": -2.282, "energy_above_hull_meV_per_atom": 11, "band_gap_eV": 3.26, "gap_is_direct": false, "least_direct_gap_eV": 3.28, "density_g_per_cm3": 3.83, "volume_Å3_per_atom": 11.88, "magnetic_order": "ferrimagnetic", "kind_of_order_is_decided_in_this_method": false, "net_moment_μB_per_formula_unit": 1.0, "dimensions_of_bonding": 3, "is_polar": true, "nearest_neighbours_Å": {"P–O": 1.52, "Fe–O": 1.99, "Mn–O": 2.0}, "neighbours": {"Mn1 and Mn3": "5 O at 2.00 to 2.42 Å [distorted MnO₅ square pyramid]", "Mn2": "6 O at 2.06 to 2.56 Å [2 more O at 3.05 to 3.09 Å]", "Fe1": "6 O (5 at 1.99 to 2.31 and 1 at 2.85 Å) [2 more O at 3.19 to 3.26 Å]", "Fe2 and Fe3": "5 O at 2.01 to 2.26 Å", "P1, P2, P3 and P4": "4 O at 1.52 to 1.55 Å", "O1, O3, O6 and O16": "1 P at 1.55 Å, 1 Fe at 1.99 to 2.04 Å and 1 Mn at 2.25 to 2.42 Å", "O2, O4, O13 and O15": "1 P at 1.53 to 1.55 Å and 2 Fe at 2.01 to 2.26 Å", "O5, O9 and O14": "1 P at 1.54 to 1.55 Å, 1 Mn at 2.00 to 2.08 Å and 1 Fe at 2.15 to 2.31 Å", "O7": "1 P at 1.52 Å, 1 Mn at 2.05 Å (P–O–Mn 134°) and 1 Fe at 2.85 Å", "O8, O11 and O12": "1 P at 1.54 to 1.55 Å and 2 Mn (1 at 2.00 to 2.06 and 1 at 2.28 to 2.34 Å)", "O10": "1 P at 1.53 Å and 2 Mn at 2.09 and 2.56 Å"}, "shortest_distances_of_other_pairs_Å": {"Fe–P": 2.84, "Mn–Fe": 3.24, "Fe–Fe": 3.36, "Mn–Mn": 3.54}, "lowest_mixture_of_other_formulas": [{"formula": "Fe3(PO4)2", "space_group": "P2_1/c", "share_of_atoms": 0.5, "formation_energy_eV_per_atom": -2.156, "structure_is_from": "the Materials Project"}, {"formula": "Mn3(PO4)2", "space_group": "P2_1/c", "share_of_atoms": 0.5, "formation_energy_eV_per_atom": -2.431, "structure_is_from": "the Materials Project"}], "energy_above_that_mixture_meV_per_atom": 11}, "structure": {"cell": {"a": 6.271, "b": 11.28, "c": 8.862, "beta": 99.65}, "sites": [["Mn", "2a", 0.0794, 0, 0.2219], ["Mn", "2a", 0.3964, 0.5359, 0.5631], ["Mn", "2a", 0.4144, 0.8394, 0.7708], ["Fe", "2a", 0.123, 0.3056, 0.4257], ["Fe", "2a", 0.1307, 0.6157, 0.1351], ["Fe", "2a", 0.3711, 0.2248, 0.863], ["P", "2a", 0.0569, 0.3354, 0.103], ["P", "2a", 0.1389, 0.0572, 0.5908], ["P", "2a", 0.3623, 0.7822, 0.4065], ["P", "2a", 0.445, 0.5067, 0.8943], ["O", "2a", 0.0119, 0.4612, 0.0343], ["O", "2a", 0.0763, 0.2466, 0.9754], ["O", "2a", 0.0715, 0.4827, 0.4324], ["O", "2a", 0.1259, 0.1404, 0.7277], ["O", "2a", 0.1155, 0.7961, 0.8031], ["O", "2a", 0.1419, 0.13, 0.4428], ["O", "2a", 0.1597, 0.8567, 0.3629], ["O", "2a", 0.2381, 0.508, 0.7733], ["O", "2a", 0.2647, 0.3373, 0.2246], ["O", "2a", 0.3465, 0.9842, 0.6229], ["O", "2a", 0.3556, 0.7171, 0.5593], ["O", "2a", 0.3808, 0.0484, 0.1971], ["O", "2a", 0.3757, 0.6903, 0.2781], ["O", "2a", 0.4231, 0.3526, 0.5761], ["O", "2a", 0.4262, 0.5935, 0.0249], ["O", "2a", 0.4901, 0.3799, 0.9608]], "relaxed_in": "r²SCAN+U (U = 1.7 eV on Mn and 2.5 eV on Fe)", "before_relaxation": {"source": "a calculated one from the Materials Project", "space_group": "P2_1", "cell": {"a": 6.34, "b": 11.479, "c": 8.95, "beta": 99.26}, "sites": [["Mn", "2a", 0.0797, 0, 0.2202], ["Mn", "2a", 0.4029, 0.5447, 0.5613], ["Mn", "2a", 0.4166, 0.8575, 0.7732], ["Fe", "2a", 0.1129, 0.3158, 0.4289], ["Fe", "2a", 0.1382, 0.6261, 0.1329], ["Fe", "2a", 0.3628, 0.234, 0.8657], ["P", "2a", 0.0572, 0.3444, 0.1073], ["P", "2a", 0.1304, 0.0696, 0.5917], ["P", "2a", 0.3707, 0.7905, 0.4078], ["P", "2a", 0.4433, 0.5153, 0.8929], ["O", "2a", 0.0162, 0.4686, 0.0368], ["O", "2a", 0.0716, 0.2546, 0.9803], ["O", "2a", 0.0768, 0.4939, 0.4297], ["O", "2a", 0.1154, 0.1517, 0.7286], ["O", "2a", 0.1165, 0.8082, 0.798], ["O", "2a", 0.1322, 0.1408, 0.4442], ["O", "2a", 0.1662, 0.8636, 0.3699], ["O", "2a", 0.2367, 0.517, 0.7739], ["O", "2a", 0.2641, 0.344, 0.2272], ["O", "2a", 0.3395, 0.9988, 0.6238], ["O", "2a", 0.3664, 0.7243, 0.5583], ["O", "2a", 0.3815, 0.0524, 0.2004], ["O", "2a", 0.3839, 0.7037, 0.2747], ["O", "2a", 0.4178, 0.3623, 0.5744], ["O", "2a", 0.4298, 0.6045, 0.0211], ["O", "2a", 0.4845, 0.3907, 0.9631]]}}, "notes_on_the_results": {"notes": ["Through their 5 O, Mn1 and Mn3 each share corners with 2 Mn (Mn–O–Mn 108 to 127°), 3 Fe and 5 P. Through its 6 O, Mn2 shares edges with 1 Fe and 1 P, and corners with 4 Mn (Mn–O–Mn 108 to 127°) and 4 P. Through its 6 O, Fe1 shares edges with 1 Mn and 1 P, and corners with 4 Mn and 4 P. Through their 5 O, Fe2 and Fe3 each share edges with 2 Fe, and corners with 1 Mn and 5 P. Through its 4 O, P1 shares an edge with 1 Fe, and corners with 3 Mn and 3 Fe. Through their 4 O, P2 and P3 each share corners with 4 Mn and 4 Fe. Through its 4 O, P4 shares an edge with 1 Mn, and corners with 3 Mn and 3 Fe.", "The magnetic order is undecided, since the lowest states are too close to rank with confidence.", "Occupations of the d shells' natural orbitals, out of 1 for each spin, with U = 2.5 eV on Fe and 1.7 eV on Mn: Mn1, majority 1.00 × 3, 0.99, 0.97 and minority 0.10, 0.05, 0.04, 0.03, 0.02; Mn2, majority 1.00 × 4, 0.98 and minority 0.09, 0.06, 0.03 × 2, 0.02; Mn3, majority 1.00 × 3, 0.99, 0.97 and minority 0.09, 0.05, 0.04, 0.03, 0.02; Fe1, majority 1.00 × 4, 0.99 and minority 0.99, 0.11, 0.06, 0.04, 0.03. Other sites are left out.", "The electrons with a U may settle in several states, and this is the lowest that a search found in this cell.", "The band gap is indirect, from the zone-boundary point k = (0, 0, 0.5) to Γ. Both edges of the gap belong to the majority spin. The least direct gap within one spin lies at Γ. Here k is in the reciprocal axes of the conventional cell."]}, "run_times": {"relaxation_and_ground_state": ["The learned potential PET-OMat, first guess at the structure, which DFT may not use (52 atoms): 35 s on 4 vCPUs (AMD EPYC).", "r²SCAN+U single point, 63 runs (spin-polarised): from 17 s (52 atoms, 12 k-points, light settings) to 4.9 min (104 atoms, 36 k-points) on 16 vCPUs, summing to 42 min.", "r²SCAN+U search for the lowest filling of the orbitals, 2 runs (52 atoms, 4 k-points, spin-polarised, light settings): 2.1 to 12 min each on 4 vCPUs.", "r²SCAN+U relaxation (52 atoms, 20 k-points, spin-polarised, 7 steps): 83 s on 16 vCPUs (AMD EPYC).", "r²SCAN+U single point with band energies, 2 runs (52 atoms, 72 k-points, spin-polarised): 5.3 min (bands at 69 k-points) and 6.1 min (bands at 35 k-points) on 16 vCPUs (Intel Xeon).", "Together these used 16 vCPU-hours."]}}